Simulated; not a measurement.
{"formula": "CaSb2O6", "space_group": "P-31m", "property": "point defect", "of": {"defect": "Sb vacancy"}, "method": {"name": "HSE06 supercell at one k-point, with the atoms held where r²SCAN left them after a search in PBEsol, and corrected for its size", "program": "VASP 6.6.1, with our DFT code for the band gap and the permittivities, and pydefect 0.10.1 for the correction", "known_error": "This sort of defect wasn't checked systematically, but donors' levels deeper than 0.1 eV were 0.3 eV from measured ones on average, and anion vacancies' 0.5 eV; it binds localised holes less deeply than our study in r²SCAN, by up to 2 eV in the widest gaps."}, "notes": ["Charges from +3 to −5 were calculated, in a supercell of 72 atoms whose images lie 10.1 Å apart. There, at one mean-value k-point, away from Γ, VASP relaxed 73 defect structures with PBEsol, and then, with r²SCAN, the best at each charge that the defect held. A relaxation stops, often at its first step in the second functional, once it is predicted to gain under 4 meV more in the first or 8 meV in the second, and that gain is counted. One that runs out of steps may have up to 50 meV left. The size correction (after Kumagai and Oba) uses a static permittivity of 7.1 to 9.8 by axis.", "The remaining notes are on the crystal's structure and ground state.", "The gap in r²SCAN is typically 20 to 30% too narrow, by our tests."], "caution": "Some of these results are doubtful; see the notes after them.", "structure": {"cell": {"a": 5.257, "c": 5.032}, "sites": [["Ca", "1a", 0, 0, 0], ["Sb", "2d", "1/3", "2/3", 0.5], ["O", "6k", 0.3682, 0, 0.2832]], "relaxed_in": "r²SCAN", "starting_structure": "a measured one from the Crystallography Open Database"}, "values": {"stable_charges": null, "transition_levels": null}, "ground_state": {"method": "r²SCAN", "program": "our DFT code", "energy_above_hull_meV_per_atom": 0, "magnetic_order": "none"}, "notes_on_the_results": {"notes": ["VASP then ran HSE06 on ten of the defect's structures and on the perfect cell, with the atoms held. Those are the states that were stable in r²SCAN or might become so, and the hybrid hasn't tested any other charge. The valence-band top is the perfect cell's highest level, moved by r²SCAN's step from its k-point to the true top, and the gap of 4.8 eV is HSE06's by our DFT code. These values leave out spin–orbit coupling, which hardly changes the ground state's gap.", "Its levels in HSE06 aren't settled, since not every run finished soundly.", "Counting from the valence-band top, the study from r²SCAN's energies, in the same gap, has (+3/+2) at 0.63 eV; (+2/0) at 1.60 eV; (0/−1) at 2.63 eV; (−1/−2) at 3.31 eV; (−2/−3) at 3.68 eV; (−3/−4) unsettled at 4.31 eV. That study's energy at a charge of −4 isn't plain r²SCAN's, whose self-interaction tends to spread a carrier. The trapped hole's energy is taken from its orbital, as calculated in the same structure without that carrier. Not all of that study's levels are settled.", "These further numbers aren't settled. By HSE06's own states, at +3, +2, +1, 0, −1, −2, −3, −4 and −5, (+3/+2) lies 0.49 eV above the valence-band top, (+2/0) lies 1.81 eV above the valence-band top, (0/−1) lies 2.36 eV below the conduction-band bottom, (−1/−3) lies 1.20 eV below the conduction-band bottom, (−3/−4) lies 0.11 eV below the conduction-band bottom and (−4/−5) lies 0.02 eV below the conduction-band bottom."]}, "run_times": {"this_property": ["Our DFT code, r²SCAN single point (9 atoms, 96 k-points): 4 s on 4 vCPUs (AMD EPYC).", "Our DFT code, HSE06 single point with band energies (9 atoms, 4×4×4 k-mesh, bands at 2 k-points): 21 s on 16 vCPUs (AMD EPYC).", "Our DFT code, r²SCAN single point with band energies (9 atoms, 150 k-points, bands at 4 k-points): 7 s on 4 vCPUs (AMD EPYC).", "Our DFT code, r²SCAN DFPT Γ-point phonons, permittivity and Born charges with their ground state (9 atoms, 96 k-points, further k-points of its own for the field's response): 13 s on 16 vCPUs (AMD EPYC).", "pydefect, finite-size charge corrections, 100 runs: 2 to 4 s each on 4 vCPUs, summing to 4.0 min.", "Its runs, timed or not, include those on the perfect crystal, and the semilocal search for the defect's structures."]}}